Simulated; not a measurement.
{"formula": "TiFeIrGa", "space_group": "F-43m", "property": "dielectric response", "method": {"name": "PBEsol+U (U = 3.5 eV on Fe) perturbation theory, at 0 K", "program": "dft", "known_error": "In our tests of PBEsol on magnetic insulators, nearly all with a U, the electronic permittivity was typically 17% above the measured one (17 crystals, whose mean errors ran from 5 to 40%), and the static one typically 15% off, mostly too high, and at worst by about 43% (19, many measured at room temperature)."}, "notes": ["The values leave out spin–orbit coupling.", "The remaining notes are on the crystal's structure and ground state.", "r²SCAN puts the magnetic metals Cr, Fe and Co too low in energy beside many of their compounds, so one that has been made can seem unstable, most of all where that element is among its competing phases.", "The ground state's two gaps alone don't show whether spin–orbit coupling has inverted the bands.", "r²SCAN can choose the wrong magnetic order, or give one to a crystal that really has none."], "caution": "Some of these results are doubtful; see the notes after them.", "structure": {"cell": {"a": 5.968}, "sites": [["Ti", "4a", 0, 0, 0], ["Fe", "4c", 0.25, 0.25, 0.25], ["Ir", "4d", 0.75, 0.75, 0.75], ["Ga", "4b", 0.5, 0.5, 0.5]], "relaxed_in": "r²SCAN", "starting_structure": "a calculated one from the Alexandria database"}, "values": {"static_permittivity": null, "electronic_permittivity": null, "ionic_permittivity": null, "refractive_index": null, "principal_refractive_indices": null, "birefringence": null, "reflectance_below_the_gap": null, "electronic_polarisability_Å3_per_formula_unit": null, "static_permittivity_tensor": null, "electronic_permittivity_tensor": null, "born_charges_e": null, "infrared_active_frequencies_cm-1": null, "permittivity_that_each_adds": null, "other_optical_frequencies_cm-1": null, "highest_polar_longitudinal_frequency_cm-1": null}, "ground_state": {"method": "r²SCAN", "program": "dft", "energy_above_hull_meV_per_atom": 46, "magnetic_order": "antiferromagnetic"}, "notes_on_the_results": {"notes": ["Those differ slightly, which adds to the error of any difference between the runs, and can by itself fail a check.", "No permittivity is given. In r²SCAN the gap is under 0.3 eV, so the crystal was relaxed again in PBEsol+U, with a U of 3.5 eV on Fe. These results are for that crystal, and the structure that is given is the one from which it began. The new cell is 4.5% larger. Its largest moment is 2.6 μB, against the ground state's 0.8. In PBEsol+U the crystal has no gap, so it screens a steady field completely.", "The remaining notes are on the crystal's structure and ground state.", "Calculated moments can open a gap as narrow as this crystal's in one that is really a metal, as r²SCAN's do in TaSe₂, though a real gap may also be wider."]}, "run_times": {"this_property": ["r²SCAN+U single point, 11 runs (8 atoms, spin-polarised): from 8 s (49 k-points, light settings) to 66 s (108 k-points) on 4 vCPUs (Intel Xeon), summing to 4.7 min.", "r²SCAN+U single point (8 atoms, 864 k-points, spin-polarised): 10 s on 16 vCPUs (AMD EPYC).", "r²SCAN+U search for the lowest filling of the orbitals, 2 runs (8 atoms, spin-polarised, light settings): 12 s (25 k-points) and 57 s (36 k-points) on 4 vCPUs (Intel Xeon).", "r²SCAN+U single point, 2 runs (8 atoms, spin-polarised): 41 s (49 k-points, light settings) and 62 s (108 k-points) on 4 vCPUs (Intel Xeon).", "r²SCAN+U relaxation (8 atoms, 392 k-points, spin-polarised, 7 steps): 12 s on 16 vCPUs (AMD EPYC).", "PBEsol+U single point, 8 runs (8 atoms, spin-polarised): from 7 s (49 k-points, light settings) to 45 s (108 k-points) on 4 vCPUs (Intel Xeon), summing to 2.9 min.", "PBEsol+U search for the lowest filling of the orbitals, 2 runs (8 atoms, spin-polarised, light settings): 7 s (25 k-points) and 15 s (36 k-points) on 4 vCPUs (Intel Xeon).", "PBEsol+U single point, 4 runs (8 atoms, spin-polarised): from 22 s (49 k-points, light settings) to 89 s (108 k-points) on 4 vCPUs (Intel Xeon), summing to 3.2 min.", "PBEsol+U relaxation (8 atoms, 392 k-points, spin-polarised, 6 steps): 9 s on 16 vCPUs (AMD EPYC).", "PBEsol+U single point with band energies (8 atoms, 864 k-points, bands at 213 k-points, spin-polarised): 30 s on 16 vCPUs (Intel Xeon).", "Together these used 72 vCPU-minutes."]}}